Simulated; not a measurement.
{"formula": "As5Se8", "space_group": "F-43m", "property": "vacancy", "of": {"defect": "As vacancy", "charge": 0}, "method": {"name": "r²SCAN+rVV10 supercell, relaxed in a fixed cell", "program": "dft", "known_error": "In 25 pure metals the vacancy's energy was 0.3 eV from the measured one on average and up to 1.1 eV off; no alloy or metallic compound was checked, and of magnetic compounds only two oxides, whose O vacancies were 0.3 and 0.9 eV too high."}, "notes": ["An element's sites are numbered in the order in which the structure lists them."], "caution": "Some of these results are doubtful; see the notes after them.", "values": {"formation_energy_with_its_atom_put_in_its_element_eV": null, "element_as": null, "change_of_net_moment_muB": null}, "structure": {"cell": {"a": 11.023}, "sites": [["As", "4a", 0, 0, 0], ["As", "16e", 0.3859, 0.3859, 0.3859], ["Se", "16e", 0.1272, 0.1272, 0.1272], ["Se", "16e", 0.619, 0.619, 0.619]], "relaxed_in": "r²SCAN+rVV10", "starting_structure": "a calculated one from the Alexandria database"}, "ground_state": {"method": "r²SCAN+rVV10", "program": "dft", "energy_above_hull_meV_per_atom": 92, "magnetic_order": "none"}, "notes_on_the_results": {"notes": ["Another defect let the crystal relax to a form that is 10 meV per atom lower, so the crystal may be unstable, though in a metal so small a gain may come from the sampling of k-points.", "Its energy isn't settled. It seems to shift the Fermi level of so small a supercell, which can make its energy far too high. In a supercell of 52 atoms that repeats every 11.0 Å, the calculation gave −0.22 eV for the vacancy on As1, against grey As (space group R-3m). The vacancy is set against the supercell relaxed without it, which lies 0.04 eV under the undistorted crystal. A lone vacancy's energy in this crystal may be very different, so nothing here counts as a value. A learned potential (PET-OMat) gave DFT its first guess."]}, "run_times": {"this_property": ["The learned potential PET-OMat, relaxations of a supercell with a vacancy (51 atoms, 2 defect positions): 47 s on 16 vCPUs (AMD EPYC).", "r²SCAN+rVV10 relaxation in a fixed cell, 5 runs (3×3×3 k-mesh): from 53 s (52 atoms, 8 steps) to 4.9 min (51 atoms, 11 steps) on 16 vCPUs, summing to 9.6 min.", "r²SCAN+rVV10 single point, 4 runs: from 11 s (13 atoms, 108 k-points) to 1.8 min (51 atoms, 108 k-points) on 4 vCPUs, summing to 4.5 min.", "r²SCAN+rVV10 single point, 2 runs: 28 s (51 atoms, 3×3×3 k-mesh) and 54 s (52 atoms, 108 k-points) on 16 vCPUs.", "Together these used 3.4 vCPU-hours.", "Its runs, timed or not, include those on the perfect crystal, but not any shared ones behind its element's energy."]}}